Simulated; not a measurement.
{"formula": "NiWO4", "space_group": "P2/c", "property": "the optical frequencies, with the atoms that move in each", "method": {"name": "lattice dynamics at Γ, starting from the crystal as relaxed in optB88-vdW", "program": "VASP 6.6.1", "run_in": "optB88-vdW", "as_run": ["VASP calculated the vibrations at Γ from displacements in optB88-vdW, for the relaxed crystal, in its magnetic order."], "in_general": "The harmonic frequencies at the zone centre of the primitive cell are calculated in the ground state's own method and magnetic order, for a metal or an insulator. They leave out the longitudinal shift, anharmonicity and the rest of the zone, so they can't show that a crystal is stable. Against 15 or more crystals' measurements, r²SCAN's and HSE06's highest frequency was typically 2 or 3% off, more if soft. Our DFT code gives the force constants, or VASP the forces on displaced atoms, from which our own scripts take them. The scripts impose the crystal's symmetry and the acoustic sum rule, and find the modes."}, "notes": ["VASP calculated the vibrations at Γ from displacements in optB88-vdW, for the relaxed crystal, in its magnetic order."], "structure": {"cell": {"a": 4.575, "b": 5.687, "c": 4.942, "beta": 89.9}, "sites": [["Ni", "2e", 0, 0.1552, 0.25], ["W", "2f", 0.5, 0.6784, 0.25], ["O", "4g", 0.2396, 0.1208, 0.5938], ["O", "4g", 0.2768, 0.3912, 0.0704]], "relaxed_in": "optB88-vdW", "starting_structure": "a measured one from the Crystallography Open Database"}, "values": {"lowest_optical_vibration_at_Γ_in_cm⁻¹": 99, "highest_vibration_at_Γ_without_the_longitudinal_shift_in_cm⁻¹": 822}, "notes_on_the_results": {"notes": ["Optical vibrations at Γ in cm⁻¹, each with the element that has the largest share of its kinetic energy: 99 (89% W), 144 (72% W), 170 (50% W), 179 (49% Ni), 197 (71% Ni), 214 (49% Ni), 219 (73% O), 224 (75% Ni), 230 (76% Ni), 255 (65% O), 271 (84% O), 288 (48% Ni), 308 (98% O), 310 (68% O), 319 (86% O), 326 (92% O), 335 (98% O), 361 (98% O), 376 (91% O), 407 (98% O), 434 (99% O), 443 (97% O), 477 (97% O), 486 (99% O), 528 (99% O), 529 (88% O), 637 (97% O), 645 (97% O), 664 (97% O), 697 (91% O), 733 (93% O), 804 (99% O), 822 (97% O). In a polar crystal these are the transverse frequencies.", "Each element's frequency in cm⁻¹, if one of its atoms moved in every primitive cell, all in step, with the other atoms held, as a root mean square over sites and directions: Ni 222, W 232 and O 496. The root mean square of all the frequencies at Γ, with the three acoustic ones as zero, is 425 cm⁻¹."]}, "run_times": {"this_calculation": ["VASP, optB88-vdW forces in one displaced cell for Γ phonons, 18 runs (24 atoms, 90 k-points, spin-polarised): 17 to 38 min each on 16 vCPUs, summing to 7.5 h."]}}